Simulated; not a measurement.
{"molecule": "SiH2Cl", "what": "The cross section and rate for the ionisation of chlorosilyl radical by electrons, with its polarisability, in the gas", "formula": "H2ClSi", "about": "Each species is calculated as one molecule in vacuum, in its lowest form found. Molecules are chosen to fill series, and some have never been made.", "series": ["The ions of MH2Cl, in the gas", "The ions of SiClX2, in the gas", "The ions of SiH2X, in the gas", "The ions of SiHₙCl, in the gas", "The ions of SiH₃₋ₙClₙ, in the gas", "The ions of SiH2Clₙ, in the gas"], "method": {"structure": "The lowest form found of the neutral, a doublet, from starts that the learned potential OrbMol-v2 proposed. It was relaxed in ωB97X-D3(BJ), in PySCF.", "cross_section": "The binary-encounter-Bethe (BEB) model of Kim and Rudd (Phys. Rev. A 50, 3954), a formula with no fitted constant, on the binding and kinetic energies of Hartree–Fock orbitals from PySCF 2.15.1. Those are in def2-TZVP. The level with the largest share (95%) of the orbital that ωB97X-D3(BJ)'s ion lacks is moved to ωB97M-V's vertical ionisation energy, as is any that lies above that, and the others keep Hartree–Fock's energies, which are often too deep. The rates depend strongly on those levels, so they're rougher than the peak. It's the total over all the ions that a collision gives, but leaves out excitation followed by autoionisation. Orbitals of like energies are listed together. Atoms beyond Ne have that basis uncontracted, and SBKJC core potentials, after Huo and Kim (Chem. Phys. Lett. 319, 576). Ionisation from those cores is left out.", "on_G₀W₀'s_levels": "The same sum, on ωB97X-D3(BJ)'s orbitals in that basis, with their binding energies from PySCF's G₀W₀ (density-fitted, by analytic continuation), and with no level moved. Each estimates a band of the photoelectron spectrum, without spin–orbit coupling, though beyond about 20 eV a real band often breaks up into satellites. Levels that DFT puts deeper than 40 eV only keep DFT's energies, and are marked so. A level's make-up is Löwdin's, in the free atoms' orbitals. Each spin has levels of its own, which only roughly stand for the ion's multiplets.", "dipole_and_polarisability": "ωB97M-V without its VV10 term, in PySCF, with all electrons in x2c-TZVPPall and diffuse functions. The polarisability is the electronic part alone, from the dipole in small static fields."}, "checks_against_measurements": ["On 13 measured peak cross sections of main-group molecules (etchants, CO2 and halides of Si, Ga, Ge and Sn), BEB on Hartree–Fock's levels is off by a mean of 1.54 Å² (20.6%), and it misses the limits that were set beforehand (20% in values, 50% in their differences, and 85% of those with the right sign). Its mean signed error is -9.8%, and its largest is 3.71 Å². Its differences between related molecules are 38% off, and 10 of the 11 that are clearly not zero have the right sign. On those 13, BEB on G₀W₀'s levels is off by 22.7%, and misses the limits too. On 7 more (alcohols, oxides of nitrogen and C2H2), which are too few to judge, the two are off by 12.5% and 20.6%, or 16.1% and 19.5% with a rough value for SiMe4.", "The rates, and the cross sections away from the peak, aren't checked.", "On 240 measured photoelectron bands up to 20 eV, of 50 small closed-shell molecules with no metal (matched in order), G₀W₀ is off by a mean of 0.24 eV (1.6%) and at most 1.0 eV, which passes the limit of 3% that was set beforehand. On 58 measured first bands of closed shells, many with heavy atoms, G₀W₀ is off by a mean of 0.15 eV (1.3%) and at most 0.5 eV, which passes the limit of 3% that was set beforehand. Radicals' aren't checked.", "On 16 measured polarisabilities (of hydrides, halides, three metallocenes and OsO4), ωB97M-V is off by a mean of 0.31 Å³ (3.6%), which passes the limit of 6% that was set beforehand, as do its trends. It had no case like this one, so this counts as unchecked."], "vertical_ionisation_energy_eV": {"ωB97M-V": 8.71, "PBE0-D3(BJ)": 8.91, "r²SCAN-D4": 8.95, "B2GP-PLYP-D3(BJ)": 8.8, "CCSD(T)": 8.81}, "Hartree–Fock_orbitals_[binding_eV,kinetic_eV,electrons]": [[9.5, 15.6, 1, "moved to the ionisation energy"], [12.3, 21.8, 2], [12.9, 22.0, 1], [13.5, 21.1, 1], [14.3, 20.6, 1], [14.4, 15.8, 2], [14.6, 20.6, 1], [18.7, 12.1, 1], [19.8, 11.1, 1], [29.9, 13.9, 2]], "BEB_cross_section_Å²": {"10 eV": 0.178, "12 eV": 0.444, "15 eV": 1.25, "20 eV": 3.09, "30 eV": 5.48, "50 eV": 7.1, "70 eV": 7.23, "100 eV": 6.78, "200 eV": 5.08, "500 eV": 2.84, "1000 eV": 1.69}, "its_peak": {"eV": 63, "Å²": 7.26}, "BEB_rate_coefficient_for_Maxwellian_electrons_m³_per_s": {"kT = 2 eV": {"value": 2.6e-16, "with_the_methods'_highest_and_lowest_ionisation_energies": [2.3e-16, 2.6e-16]}, "kT = 3 eV": {"value": 1.9e-15, "with_the_methods'_highest_and_lowest_ionisation_energies": [1.7e-15, 1.9e-15]}, "kT = 5 eV": {"value": 1.1e-14, "with_the_methods'_highest_and_lowest_ionisation_energies": [1.1e-14, 1.1e-14]}, "kT = 10 eV": {"value": 5.6e-14, "with_the_methods'_highest_and_lowest_ionisation_energies": [5.4e-14, 5.6e-14]}}, "on_G₀W₀'s_levels": {"G₀W₀_levels_[binding_eV,kinetic_eV,electrons,make-up]": [[9.1, 15.5, 1, "61% Si 3p"], [11.9, 22.1, 2, "69% Cl 3p, 24% H 1s"], [12.4, 21.8, 1, "91% Cl 3p"], [12.9, 21.2, 1, "85% Cl 3p"], [13.8, 15.8, 2, "36% H 1s, 34% Si 3p"], [13.9, 20.6, 2, "61% Cl 3p"], [17.6, 11.9, 1, "41% Si 3s, 31% H 1s"], [18.2, 11.4, 1, "46% Si 3s, 29% H 1s"], [25.6, 14.0, 2, "82% Cl 3s"]], "BEB_cross_section_Å²": {"10 eV": 0.118, "12 eV": 0.372, "15 eV": 1.38, "20 eV": 3.38, "30 eV": 5.94, "50 eV": 7.62, "70 eV": 7.72, "100 eV": 7.2, "200 eV": 5.37, "500 eV": 2.99, "1000 eV": 1.77}, "its_peak": {"eV": 62, "Å²": 7.76}, "BEB_rate_coefficient_for_Maxwellian_electrons_m³_per_s": {"kT = 2 eV": 2.5e-16, "kT = 3 eV": 1.9e-15, "kT = 5 eV": 1.2e-14, "kT = 10 eV": 6e-14}, "agreement": "Its first level, at 9.05 eV, is 4% above ωB97M-V's vertical ionisation energy. Its peak is 7% above that on Hartree–Fock's levels, and its rate at kT = 3 eV is 2% above theirs."}, "in_ωB97M-V": {"dipole_moment_D": 1.15, "mean_polarisability_Å³": 6.79}, "atoms_in_ωB97X-D3(BJ)_Å": "Si 0.000 0.000 0.000; H 1.080 -0.799 -0.629; H 0.389 1.427 0.119; Cl -0.342 -0.741 1.883", "run_times": ["ωB97X-D3(BJ) relaxations of a neutral species, with its vibrations, and its single points in four functionals and with spin–orbit coupling, and its ions at that structure, its Hartree–Fock orbitals and its dipole in small fields, in PySCF (4 atoms): 87 s on 4 vCPUs (AMD EPYC).", "ωB97X-D3(BJ) single points of a neutral and its cation, with the neutral's Hartree–Fock orbitals and G0W0 levels, in PySCF (4 atoms): 14 s on 4 vCPUs (AMD EPYC)."]}